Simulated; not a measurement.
{"molecule": "Ti(NEt2)", "what": "The cross section and rate for the ionisation of (diethylamido)titanium by electrons, with its polarisability, in the gas", "formula": "C4H10NTi", "ligands": {"NEt2": "diethylamido"}, "about": "Each species is calculated as one molecule in vacuum, in its lowest form found. Molecules are chosen to fill series, and some have never been made.", "series": ["The ions of M(NEt2), in the gas", "The ions of TiX, in the gas", "The ions of TiClₙ(NEt2), in the gas", "The ions of Ti(NEt2)ₙ, in the gas"], "method": {"structure": "The lowest form found of the neutral, a quartet, from starts that the learned potential OrbMol-v2 proposed. It was relaxed in ωB97X-D3(BJ), in PySCF.", "cross_section": "The binary-encounter-Bethe (BEB) model of Kim and Rudd (Phys. Rev. A 50, 3954), a formula with no fitted constant, on the binding and kinetic energies of Hartree–Fock orbitals from PySCF 2.15.1. Those are in def2-TZVP. The level with the largest share (94%) of the orbital that ωB97X-D3(BJ)'s ion lacks is moved to ωB97M-V's vertical ionisation energy, as is any that lies above that, and the others keep Hartree–Fock's energies, which are often too deep. The rates depend strongly on those levels, so they're rougher than the peak. It's the total over all the ions that a collision gives, but leaves out excitation followed by autoionisation. Orbitals of like energies are listed together. Atoms beyond Ne have that basis uncontracted, and SBKJC core potentials, after Huo and Kim (Chem. Phys. Lett. 319, 576). Ionisation from those cores is left out.", "on_G₀W₀'s_levels": "The same sum, on ωB97X-D3(BJ)'s orbitals in that basis, with their binding energies from PySCF's G₀W₀ (density-fitted, by analytic continuation), and with no level moved. Each estimates a band of the photoelectron spectrum, without spin–orbit coupling, though beyond about 20 eV a real band often breaks up into satellites. Levels that DFT puts deeper than 40 eV only keep DFT's energies, and are marked so. A level's make-up is Löwdin's, in the free atoms' orbitals. Each spin has levels of its own, which only roughly stand for the ion's multiplets.", "dipole_and_polarisability": "ωB97M-V without its VV10 term, in PySCF, with all electrons in x2c-TZVPPall and diffuse functions. The polarisability is the electronic part alone, from the dipole in small static fields."}, "checks_against_measurements": ["On 1 measured peak cross section of a transition metal's compound, BEB on Hartree–Fock's levels is off by 0.30 Å² (2.0%), but that is too few to judge. BEB on G₀W₀'s levels is off by 9.7%.", "The rates, and the cross sections away from the peak, aren't checked.", "On 23 measured first photoelectron bands of transition metals' compounds (mostly closed shells), G₀W₀ is off by a mean of 0.25 eV (2.6%) and at most 0.7 eV, which passes the limit of 5% that was set beforehand. Their deeper levels aren't checked.", "On 16 measured polarisabilities (of hydrides, halides, three metallocenes and OsO4), ωB97M-V is off by a mean of 0.31 Å³ (3.6%), which passes the limit of 6% that was set beforehand, as do its trends. It had no case like this one, so this counts as unchecked."], "doubts": ["Some of these results are doubtful; see the notes after them."], "vertical_ionisation_energy_eV": {"ωB97M-V": 5.63, "PBE0-D3(BJ)": 5.76, "r²SCAN-D4": 5.84, "B2GP-PLYP-D3(BJ)": 5.67, "CCSD(T)": 5.77}, "Hartree–Fock_orbitals_[binding_eV,kinetic_eV,electrons]": [[5.9, 10.8, 1], [8.5, 38.8, 1], [8.8, 39.7, 1], [9.7, 98.0, 1], [10.3, 99.7, 1, "moved to the ionisation energy"], [11.7, 43.8, 2], [12.8, 40.8, 2], [12.9, 29.0, 2], [13.9, 30.0, 3], [14.0, 27.8, 1], [14.8, 29.2, 2], [15.5, 32.7, 2], [16.2, 24.6, 2], [17.0, 29.5, 2], [17.2, 24.0, 2], [21.2, 36.4, 2], [22.4, 37.0, 2], [25.9, 38.6, 2], [27.9, 35.7, 2], [31.5, 45.1, 2], [44.4, 64.7, 1], [45.9, 64.5, 2], [49.5, 64.7, 2], [50.7, 64.8, 1], [75.8, 36.6, 1], [79.5, 36.7, 1], [305.5, 435.9, 8], [421.4, 601.9, 2]], "BEB_cross_section_Å²": {"8 eV": 1.11, "10 eV": 2.22, "12 eV": 3.27, "15 eV": 5.11, "20 eV": 8.75, "30 eV": 13.8, "50 eV": 17.6, "70 eV": 18.3, "100 eV": 17.6, "200 eV": 13.9, "500 eV": 8.15, "1000 eV": 4.95}, "its_peak": {"eV": 70, "Å²": 18.3}, "BEB_rate_coefficient_for_Maxwellian_electrons_m³_per_s": {"kT = 2 eV": {"value": 2.7e-15, "with_the_methods'_highest_and_lowest_ionisation_energies": [2.6e-15, 2.7e-15]}, "kT = 3 eV": {"value": 1.1e-14, "with_the_methods'_highest_and_lowest_ionisation_energies": [1.1e-14, 1.1e-14]}, "kT = 5 eV": {"value": 4.2e-14, "with_the_methods'_highest_and_lowest_ionisation_energies": [4.1e-14, 4.2e-14]}, "kT = 10 eV": {"value": 1.6e-13, "with_the_methods'_highest_and_lowest_ionisation_energies": [1.6e-13, 1.6e-13]}}, "on_G₀W₀'s_levels": {"G₀W₀_levels_[binding_eV,kinetic_eV,electrons,make-up]": [[6.0, 18.1, 1, "81% Ti 4s"], [6.4, 94.8, 1, "95% Ti 3d"], [6.8, 97.3, 1, "96% Ti 3d"], [7.8, 42.0, 2, "66% N 2p"], [10.6, 46.8, 2, "47% N 2p, 20% C 2p"], [11.9, 41.5, 2, "69% C 2p"], [12.2, 29.7, 2, "51% C 2p, 47% H 1s"], [13.0, 30.0, 4, "53% C 2p, 39% H 1s"], [13.9, 29.9, 2, "54% C 2p, 34% H 1s"], [14.3, 33.3, 2, "70% C 2p"], [15.1, 25.1, 2, "64% C 2p, 31% H 1s"], [15.7, 30.2, 2, "56% C 2p"], [15.8, 24.4, 2, "60% C 2p, 25% H 1s"], [18.9, 37.1, 2, "33% C 2p, 28% H 1s"], [20.0, 38.3, 2, "39% C 2s, 34% H 1s"], [22.7, 39.5, 2, "42% C 2s, 28% H 1s"], [24.3, 36.6, 2, "57% C 2s, 25% H 1s"], [26.8, 45.7, 2, "36% N 2s, 34% C 2s"], [39.5, 64.2, 1, "100% Ti 3p"], [40.8, 64.1, 2, "99% Ti 3p", "DFT's"], [42.7, 64.4, 3, "99% Ti 3p", "DFT's"], [65.7, 36.4, 1, "99% Ti 3s", "DFT's"], [67.7, 36.5, 1, "99% Ti 3s", "DFT's"], [279.6, 435.5, 8, "99% C 1s", "DFT's"], [390.7, 601.4, 2, "100% N 1s", "DFT's"]], "BEB_cross_section_Å²": {"8 eV": 0.891, "10 eV": 2.14, "12 eV": 3.32, "15 eV": 5.63, "20 eV": 9.87, "30 eV": 15.6, "50 eV": 19.8, "70 eV": 20.4, "100 eV": 19.6, "200 eV": 15.4, "500 eV": 9.0, "1000 eV": 5.45}, "its_peak": {"eV": 68, "Å²": 20.4}, "BEB_rate_coefficient_for_Maxwellian_electrons_m³_per_s": {"kT = 2 eV": 2.5e-15, "kT = 3 eV": 1.1e-14, "kT = 5 eV": 4.5e-14, "kT = 10 eV": 1.7e-13}, "agreement": "Its first level, at 6.00 eV, is 7% above ωB97M-V's vertical ionisation energy. Its peak is 12% above that on Hartree–Fock's levels, and its rate at kT = 3 eV is 1% above theirs."}, "in_ωB97M-V": {"dipole_moment_D": 0.09, "mean_polarisability_Å³": 24.4}, "atoms_in_ωB97X-D3(BJ)_Å": "Ti 0.000 0.000 0.000; C -0.407 -2.922 0.919; C 0.748 -2.903 -0.077; N 1.006 -1.560 -0.559; C 2.102 -1.515 -1.507; C 2.355 -0.093 -1.995; H -1.347 -2.585 0.449; H -0.197 -2.264 1.781; H -0.580 -3.934 1.317; H 1.654 -3.323 0.408; H 0.513 -3.585 -0.921; H 3.032 -1.917 -1.053; H 1.887 -2.167 -2.380; H 2.651 0.569 -1.163; H 3.160 -0.060 -2.746; H 1.451 0.331 -2.468", "notes_on_the_results": {"doubts": ["The doublet of Ti(NEt2) lies too close to its quartet to be sure of its spin.", "In B2GP-PLYP-D3(BJ), Ti(NEt2) slid away from the electronic state that it started in.", "The lowest state of Ti(NEt2)⁺ at the neutral's structure differs from the neutral's by more than one electron's orbital, so a spectrum's first strong band may be another's."]}, "run_times": ["ωB97X-D3(BJ) relaxations of a neutral species, with its vibrations, and its single points in four functionals and with spin–orbit coupling, and its ions at that structure, its Hartree–Fock orbitals and its dipole in small fields, in PySCF (16 atoms): 2,147 s on 8 vCPUs (AMD EPYC).", "ωB97X-D3(BJ) single points of a neutral and its cation, with the neutral's Hartree–Fock orbitals and G0W0 levels, in PySCF (16 atoms): 247 s on 4 vCPUs (Intel Xeon)."]}